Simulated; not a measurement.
{"property": "capture of carriers at a defect's level", "host": "silicon", "formula": "Si", "space_group": "Fd-3m", "defect": "an interstitial Nb", "symbol": "Nb_i", "level": "(+1/0)", "series": ["Capture at the levels of Nb_i in silicon", "Capture at the (+1/0) level of Nb_i in silicon, alone and with a neighbouring defect", "Capture at the (+1/0) level of interstitials in silicon", "Capture at the (+1/0) level of interstitial Nb, in several hosts"], "method": "Every value is calculated by DFT, and not measured, in our plane-wave PAW DFT code. Each is under its method's name: the screened hybrid HSE06; DD-r²SCAN, which is r²SCAN with a share of 1/ε∞ = 0.089 of unscreened exact exchange; the middle-range hybrid HISS; or plain r²SCAN, whose gap is too narrow. The cell has 216 sites, on r²SCAN's lattice, with a shifted 2×2×2 k-mesh and smooth cutoffs centred on 300 eV (HSE06 and HISS) and 330 eV (DD-r²SCAN and r²SCAN). Each charge's start came from a search of many sites, shapes and spins in r²SCAN and HSE06. HSE06 relaxed those starts. To find two states that a downhill path joins, one charge's structure is then given the other charge and relaxed. Each method relaxed both states at those spins, and followed each along the line through the minima, with closed shells kept unpolarised. Lower electronic states were searched for at both minima's structures, and not at the other points. The points take a looser SCF tolerance than the default, which moved a test's energy by under 0.2 meV. Where the carrier leaves its orbital on the defect, the difference of the two curves is extended as a straight line. Levels have Kumagai and Oba's correction (Phys. Rev. B 89, 195205), and count from that method's own band edges. Cross-sections follow Alkauskas, Yan and Van de Walle (Phys. Rev. B 90, 075202), on each method's anharmonic curves. All take HSE06's electron–phonon coupling with the bands within 26 meV of the edge, uncorrected for the cell's charge, and a point charge's Sommerfeld factor at HSE06's harmonic mean mass. That analysis is by our own code. There is no spin–orbit coupling, dispersion term, vibrational entropy or narrowing of the gap by vibrations.", "lab_check": {"result": "This kind missed most of the marks that were set before it was compared with measurements. Only its levels passed. The figures are HSE06's, mostly for Si, Ge and GaN, and no gate oxide or silicon nitride was checked.", "levels": "Passed in HSE06 and DD-r²SCAN, and missed in the other two. 55 of 57 were found, and missed by 0.13 eV on average (10% of the gap), and by up to 0.67. DD-r²SCAN's missed by 0.13, HISS's by 0.18 and r²SCAN's by 0.28. Differences within a host missed by 0.14 eV, which is 90% of their mean size, though those over 0.2 eV had the right sign in 93% of pairs. The only three in oxides (Ga₂O₃ and ZnO) were all about 0.4 eV too shallow (34 to 71% of their depth). HSE06's gaps of GaN and AlN are 8% too narrow, and the other hybrids' 5 to 16% too wide. Oxides' gaps may be further off.", "relaxation_energies": "Missed. 20 were too large by 0.17 eV on average (53% of the measured mean), as an offset and not a factor, and the other hybrids' were larger still. In GaN about 0.07 eV of that comes from how the measured ones are defined. Changes within a host were good to 28%, and those over 0.1 eV had the right sign in 96% of pairs. Ten phonon energies were 37% too low, largely as they leave out the ions beyond the cell.", "light": "Missed. All 16 energies were too low, by 0.45 eV on average (17%; DD-r²SCAN's missed by 12% and HISS's by 11%) and by up to 1.3 in ZnO, though changes over 0.2 eV within a host all had the right sign. Ten widths in GaN were within 11% on average, but their order was unreliable.", "cross_sections": "Missed badly. 30 of 44 got a value. The 16 that release under three times their relaxation energy were off by a median factor of 10, and by up to 10⁵. The other 14 were off by a median factor of about 6,000, and by up to 10¹⁰ or more, nearly all too low, as were all 7 at attractive centres.", "barriers": "Missed. The cross-sections' own had a value for only 11, which missed by 0.02 eV on average, or as much as their size. Of the 16 classical barriers on the curves, 8 were under 0.1 eV, and the rest were 0.12 to 2.3 eV. So a high barrier or a small cross-section here doesn't show that the real capture is slow."}, "known_error": "A random sample, of 69 levels of 25 defects, was repeated in HSE06 in a cell about twice as large, at one k-point. In gaps over 2 eV the levels moved by 0.3% of the gap on average, the relaxation energies by 1.5% of their mean and the barriers by 5% of theirs. In narrower gaps those were 1.3%, 7% and 27%, the last mostly in a few cases. Cross-sections typically moved under twofold, but at worst by over 10⁵ (in Ge). By the later, fuller set of those repeats, about one in nine distances between the minima, and one in seven Huang–Rhys factors, moved by 10% or more. Searching 26 crossings in all coordinates changed their barriers by about 20% of their mean, and lowered 5 by over 0.1 eV. In a small cell, VASP's HSE06 repeated 172 sums of the two relaxation energies to 0.3% of their mean in the wider gaps, and to 0.5% in the narrower. In one more it ended in another electronic state, and was 55% higher. A barrier that rests on an extended curve is rough. Searching 47 defects again, with three times the random moves, found a state that was over 0.1 eV lower at 5 of their 154 stable charges (3%), all in oxides.", "definitions": "Q is the mass-weighted distance along the straight line from the higher charge's minimum (x = 0) to the lower's (x = 1). A charge's relaxation energy is its energy at the other's structure above its own minimum. Its phonon energy is from the cell's curvature along Q about that minimum, and its Huang–Rhys factor counts the phonons in its relaxation. A barrier on the curves is the least classical energy at which the two states meet, with the carrier at its band's edge. Tunnelling or a crossing off the line can make a real activation energy far lower, and a repulsive centre's field adds to it. Marcus's is (released − λ)²/4λ, for the mean relaxation energy λ, where the two are within twofold. A capture is inverted if it releases more than the final charge's relaxation energy. Light's energies are vertical ones, between the level and that band's edge. They're given where they lie in the gap and both charges keep the carrier on the defect, and don't show that it glows. A width is at half height, for a Gaussian. It takes one vibration along the line for all those in the cell, and so is narrower than they would give wherever soft and stiff ones both take part. A cross-section is for direct capture by many phonons alone, into one final structure, and is the coefficient over √(3kT/m), with the density-of-states mass. It leaves out capture through excited or hydrogen-like states, other vibrations, Auger capture and light, so a real one can be far larger. The carrier is taken to be in its band, though many oxides trap holes by themselves. A host's atom between the sites, with an empty site beside it, has sometimes just swung aside by about 1 Å, with its bonds whole. A small v is a vacancy.", "notes_with_values_in_HSE06_unless_they_name_another_method": ["Some of these results are doubtful; see the notes after them."], "band_gap_eV": {"HSE06": 1.14, "DD-r²SCAN": 1.15, "HISS": 1.42, "r²SCAN": 0.77}, "level_above_valence_band_eV": {"HSE06": 0.59, "DD-r²SCAN": 0.56, "HISS": 0.85, "r²SCAN": 0.32}, "distance_between_the_minima_u½Å": {"HSE06": 1.07, "DD-r²SCAN": 1.03, "HISS": 1.09, "r²SCAN": 0.98}, "longest_move_of_an_atom_Å": {"HSE06": 0.07, "DD-r²SCAN": 0.07, "HISS": 0.07, "r²SCAN": 0.07}, "states": [{"charge": 1, "net_spin_μB": 2, "structure_in_HSE06": "One Nb lies between the sites, with 10 Si at 2.44 to 2.81 Å.", "relaxation_energy_eV": {"HSE06": 0.08, "DD-r²SCAN": 0.08, "HISS": 0.09, "r²SCAN": 0.07}, "phonon_energy_meV": {"HSE06": 24, "DD-r²SCAN": 25, "HISS": 25, "r²SCAN": 24}, "Huang_Rhys_factor": {"HSE06": 3.3, "DD-r²SCAN": 3.1, "HISS": 3.6, "r²SCAN": 2.7}}, {"charge": 0, "net_spin_μB": 1, "structure_in_HSE06": "One Nb lies between the sites, with 10 Si at 2.45 to 2.80 Å.", "relaxation_energy_eV": {"HSE06": 0.08, "DD-r²SCAN": 0.08, "HISS": 0.09, "r²SCAN": 0.07}, "phonon_energy_meV": {"HSE06": 25, "DD-r²SCAN": 25, "HISS": 26, "r²SCAN": 25}, "Huang_Rhys_factor": {"HSE06": 3.2, "DD-r²SCAN": 3.0, "HISS": 3.4, "r²SCAN": 2.7}}], "electron_capture": {"reaction": "Nb_i(+1) + e⁻ → Nb_i(0)", "centre": "attractive", "energy_released_eV": {"HSE06": 0.55, "DD-r²SCAN": 0.59, "HISS": 0.57, "r²SCAN": 0.45}, "barrier_rests_on_an_extended_curve_in": "HSE06, DD-r²SCAN, HISS and r²SCAN", "barrier_on_the_curves_eV": {"HSE06": 0.76, "DD-r²SCAN": 0.95, "HISS": 0.71, "r²SCAN": 0.62}, "Marcus's_barrier_eV": {"HSE06": 0.69, "DD-r²SCAN": 0.86, "HISS": 0.64, "r²SCAN": 0.55}, "emitted_light_eV": {"HSE06": 0.47, "DD-r²SCAN": 0.51, "HISS": 0.48, "r²SCAN": 0.38}, "its_width_at_0_K_eV": {"HSE06": 0.1, "DD-r²SCAN": 0.1, "HISS": 0.11, "r²SCAN": 0.09}, "absorbed_light_that_frees_the_carrier_eV": {"HSE06": 0.63, "DD-r²SCAN": 0.67, "HISS": 0.66, "r²SCAN": 0.52}, "doubts_on_the_cross_section": "In HSE06 the capture releases over three times its relaxation energy, where one vibration gives far too little, and other routes usually take over. An attractive centre often captures much faster through its hydrogen-like states.", "direct_multiphonon_cross_section_at_300_K_cm²": {"HSE06": 9.4e-21, "DD-r²SCAN": 5e-22, "HISS": 2e-20, "r²SCAN": 2.2e-19}, "its_range_among_the_hybrids_in_decades": 1.6, "in_HSE06": {"coupling_eV_per_u½Å": 0.025, "coupling_taken_at": "Nb_i(+1)", "Sommerfeld_factor_at_300_K": 7.4, "coefficient_at_300_K_cm³_per_s": 2e-13, "cross_section_cm²": {"150 K": 2e-22, "450 K": 1.7e-19}, "its_activation_energy_near_300_K_eV": 0.18}}, "hole_capture": {"reaction": "Nb_i(0) + h⁺ → Nb_i(+1)", "centre": "neutral", "energy_released_eV": {"HSE06": 0.59, "DD-r²SCAN": 0.56, "HISS": 0.85, "r²SCAN": 0.32}, "barrier_rests_on_an_extended_curve_in": "HSE06, DD-r²SCAN, HISS and r²SCAN", "barrier_on_the_curves_eV": {"HSE06": 1.01, "DD-r²SCAN": 0.91, "HISS": 2.11, "r²SCAN": 0.28}, "Marcus's_barrier_eV": {"HSE06": 0.81, "DD-r²SCAN": 0.74, "HISS": 1.59, "r²SCAN": 0.24}, "emitted_light_eV": {"HSE06": 0.51, "DD-r²SCAN": 0.48, "HISS": 0.76, "r²SCAN": 0.26}, "its_width_at_0_K_eV": {"DD-r²SCAN": 0.1, "HISS": 0.11, "r²SCAN": 0.09}, "absorbed_light_that_frees_the_carrier_eV": {"HSE06": 0.67, "DD-r²SCAN": 0.63, "HISS": 0.94, "r²SCAN": 0.39}, "doubts_on_the_cross_section": "In HSE06 the capture releases over three times its relaxation energy, where one vibration gives far too little, and other routes usually take over. The coupling is that of one of several orbitals of nearly the same energy, so the carrier's own may differ.", "direct_multiphonon_cross_section_at_300_K_cm²": {"HSE06": 1.9e-23, "DD-r²SCAN": 9.4e-23, "HISS": "under 1e-24", "r²SCAN": 3.3e-18}, "in_HSE06": {"coupling_eV_per_u½Å": 0.0064, "coupling_taken_at": "Nb_i(+1)", "Sommerfeld_factor_at_300_K": 1.0, "coefficient_at_300_K_cm³_per_s": 3e-16, "cross_section_cm²": {"150 K": "under 1e-24", "450 K": 4.2e-22}, "its_activation_energy_near_300_K_eV": 0.19}}, "agreement_between_methods": {"the_level_lies": {"in the gap's upper half": "HSE06 and HISS", "in the gap's lower half": "DD-r²SCAN and r²SCAN"}, "the_lower_barrier_on_the_curves_is": {"the electron's": "HSE06 and HISS", "neither, within 0.05 eV or both too high": "DD-r²SCAN", "the hole's": "r²SCAN"}, "the_electron's_capture_is": {"inverted": "HSE06, DD-r²SCAN, HISS and r²SCAN"}, "the_hole's_capture_is": {"inverted": "HSE06, DD-r²SCAN, HISS and r²SCAN"}, "range_of_λ_among_the_hybrids_as_percent_of_its_mean": 16}, "atoms_in_HSE06": {"orbital_that_takes_the_carrier": "By Löwdin's projections at x = 0.5 and one k-point, which can make like atoms differ, it has 39% on Nb1 (mostly d) and 12% on Si6 (mostly p), and 6% on the half of the atoms that is furthest from the defect.", "bonds_and_near_distances_that_change_most_Å_from_+1_to_0": ["Si8–Nb1 2.807 → 2.743", "Si6–Nb1 2.752 → 2.803", "Si4–Si5 2.443 → 2.395", "Si3–Nb1 2.498 → 2.451", "Si4–Si7 2.443 → 2.396", "Si2–Nb1 2.498 → 2.451"], "columns": "atom | place at x = 0, in Å from the defect's middle | move to x = 1, in Å | moments at x = 0 and 1, in μB", "nearest_atoms": ["Nb1 | 0.00 0.00 0.00 | 0.00 0.01 0.00 | 0.84 0.41", "Si1 | -1.41 -1.41 1.41 | -0.02 0.04 0.02 | 0.05 0.03", "Si2 | 1.43 1.43 1.48 | -0.04 0.01 -0.04 | 0.06 0.03", "Si3 | -1.48 1.43 -1.43 | 0.04 0.01 0.04 | 0.06 0.03", "Si4 | 1.43 -1.48 -1.43 | 0.03 0.03 -0.03 | 0.06 0.03", "Si5 | 0.01 0.01 -2.75 | 0.02 -0.03 0.01 | 0.10 0.06", "Si6 | 0.01 2.75 -0.01 | -0.01 0.06 0.01 | 0.10 0.02", "Si7 | 2.75 0.01 -0.01 | -0.01 -0.03 -0.02 | 0.10 0.06", "Si8 | 0.02 -2.81 -0.02 | 0.01 0.07 -0.01 | 0.05 0.06", "Si9 | -2.81 0.02 -0.02 | 0.01 -0.02 0.02 | 0.05 0.02", "Si10 | 0.02 0.02 2.81 | -0.02 -0.02 -0.01 | 0.05 0.02"]}, "curves_in_HSE06": {"columns": "x | Q in u½Å | the cell's energy in eV above its own minimum, of Nb_i(+1) | of Nb_i(0). Brackets mark a point that the curve leaves out, as one charge's electrons are changing their state there or before it, and a dash one that wasn't obtained.", "points": ["-5.57 | -5.96 | 2.587 | –", "-4.06 | -4.34 | 1.392 | –", "-2.67 | -2.86 | 0.603 | –", "-1.32 | -1.42 | 0.146 | (0.216)", "0.00 | 0.00 | 0.000 | 0.080", "0.25 | 0.27 | 0.005 | 0.045", "0.50 | 0.54 | 0.020 | 0.020", "0.75 | 0.80 | 0.045 | 0.005", "1.00 | 1.07 | (0.080) | 0.000", "2.30 | 2.46 | (0.276) | 0.158", "3.50 | 3.75 | – | 0.625", "4.66 | 4.99 | – | 1.416", "5.85 | 6.26 | – | 2.613"]}, "host_crystal": {"primitive_cell_Å": ["0.0000 2.7221 -2.7221", "-2.7221 -2.7221 0.0000", "0.0000 2.7221 2.7221"], "supercell_matrix": [[-3, -6, -3], [-3, 0, 3], [-3, 0, -3]], "nearest_image_Å": 16.3, "means_over_directions_in_HSE06": {"optical_permittivity": 11.22, "static_permittivity": 11.2}, "masses_of_one_band_and_valley_in_HSE06": {"electron": {"density_of_states": 0.32, "harmonic_mean": 0.26}, "hole": {"density_of_states": 0.57, "harmonic_mean": 0.22}}}, "notes_on_the_results": {"notes_with_values_in_HSE06_unless_they_name_another_method": ["In HSE06 the carrier changes its orbital on the defect between the minima. The curves keep to one orbital, so barriers beyond that change are less sure."]}, "run_times": ["HSE06 relaxation and search for lower electronic states in our DFT code (217 atoms): 37 s on one H100.", "HSE06 relaxation and search for lower electronic states in our DFT code, 2 runs (217 atoms): 47 to 48 s each on one H200.", "HSE06 in our DFT code: both charges' relaxations, the points of both curves, and the searches for lower electronic states (217 atoms): 375 s on one H200.", "HSE06 relaxation of the perfect supercell, and band edges in the primitive cell, in our DFT code (216 atoms): 23 s on one H200.", "HSE06 electron–phonon couplings with the band edges in our DFT code (217 atoms): 311 s on one H200.", "DD-r²SCAN in our DFT code: both charges' relaxations, the points of both curves, and the searches for lower electronic states (217 atoms): 443 s on one H200.", "DD-r²SCAN relaxation of the perfect supercell, and band edges in the primitive cell, in our DFT code (216 atoms): 18 s on one H200.", "HISS in our DFT code: both charges' relaxations, the points of both curves, and the searches for lower electronic states (217 atoms): 450 s on one H200.", "HISS relaxation of the perfect supercell, and band edges in the primitive cell, in our DFT code (216 atoms): 29 s on one H100.", "r²SCAN in our DFT code: both charges' relaxations, the points of both curves, and the searches for lower electronic states (217 atoms): 2,675 s on 32 vCPUs (AMD EPYC).", "r²SCAN relaxation of the perfect supercell, and band edges in the primitive cell, in our DFT code (216 atoms): 31 s on 32 vCPUs (AMD EPYC)."]}